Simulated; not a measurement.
{"formula": "Cs2Ni2PaS4", "space_group": "C2/m", "property": "electric field gradients and quadrupole couplings", "method": {"name": "r²SCAN", "program": "our DFT code", "known_error": "In our tests on 74 crystals, none a known magnet or with a U, 83 quadrupole couplings lay typically 10% from the measured ones, but small ones can be far off, and in four salts with nearly degenerate d orbitals Fe's Mössbauer splittings were mostly 1.6 to 3 times too large."}, "notes": ["The gradients are for atoms at rest. Vzz is the tensor's principal value of largest size. A coupling is the size of eQVzz/h, for the isotope's tabulated quadrupole moment Q (Stone, IAEA, INDC(NDS)-0833, 2021). A site's number counts its element's sites in the structure's order.", "Spin–orbit coupling is left out, which can move the gradients at and beside Pa. In our tests it moved some heavy elements' by next to nothing, and Bi's in Bi₂Se₃ by over half.", "The gradient at Ni is less sure than the known error says. In our repeats of gradients over 0.3 × 10²¹ V/m² that passed our other checks, our DFT code's and VASP's sizes differed by over a quarter at 17 of 48 sites of Ni and 12 of 44 of Ir, against 4% of all others.", "The gradients are those of the magnetic state, whose order, uneven filling of the orbitals or slight distortion can give a site a gradient or an asymmetry that the structure's symmetry forbids. Where it makes a site's atoms differ, the largest is given. An NQR line leaves out the hyperfine field of that order, which would split it.", "The remaining notes are on the crystal's structure and ground state.", "Few compounds of Pa have been made, so a missing competing phase is likelier than usual.", "r²SCAN's large moments can open a gap in a chalcogenide or pnictide of Fe, Co or Ni that is really a metal, as FeSe is, though a real gap may also be over twice as wide.", "r²SCAN can choose the wrong magnetic order, or give one to a crystal that really has none."], "caution": "Some of these results are doubtful; see the notes after them.", "values": {"sites": {"Cs": {"Vzz_1e21_V_per_m2": -12.8, "asymmetry": 0.06, "isotope": "133Cs", "quadrupole_coupling_size_MHz": 1.06, "highest_NQR_line_MHz": 0.227}, "Ni": {"Vzz_1e21_V_per_m2": -6.92, "asymmetry": 0.96, "isotope": "61Ni", "quadrupole_coupling_size_MHz": 27.1, "highest_NQR_line_MHz": 15.5}, "Pa": {"Vzz_1e21_V_per_m2": null}, "S1": {"Vzz_1e21_V_per_m2": -6.15, "asymmetry": 0.81, "Vzz_axis": "at 72° to its shortest bond (to Ni)", "isotope": "33S", "quadrupole_coupling_size_MHz": 10.3, "highest_NQR_line_MHz": 5.69}, "S2": {"Vzz_1e21_V_per_m2": 3.48, "asymmetry": 0.18, "Vzz_axis": "towards a neighbouring Ni", "isotope": "33S", "quadrupole_coupling_size_MHz": 5.85, "highest_NQR_line_MHz": 2.94}}}, "structure": {"cell": {"a": 14.068, "b": 3.905, "c": 8.236, "beta": 107.95}, "sites": [["Cs", "4i", 0.1426, 0, 0.5638], ["Ni", "4i", 0.3203, 0, 0.0135], ["Pa", "2a", 0, 0, 0], ["S", "4i", 0.1964, 0, 0.1413], ["S", "4i", 0.4758, 0, 0.2144]], "relaxed_in": "r²SCAN", "starting_structure": "a calculated one from the Alexandria database"}, "ground_state": {"method": "r²SCAN", "program": "our DFT code", "energy_above_hull_meV_per_atom": 22, "magnetic_order": "antiferromagnetic"}, "notes_on_the_results": {"notes": ["In 10²¹ V/m², Vzz comes out as +22.5 (asymmetry 0.84) at Pa. That isn't given as a value, since the f shell may be partly filled, and this calculation can't be relied on for which of its orbitals are filled.", "By Löwdin's projections, S1's p orbital along the axis of Vzz holds 1.56 electrons, and the two across it 1.53 each on average; S2's p orbital along the axis of Vzz holds 1.53 electrons, and the two across it 1.51 each on average. These counts move charge from anions to cations, so they compare only between sites with like neighbours, and to about 0.03 electron. In our tests an imbalance of under 0.2 electron followed the gradient poorly.", "Where the asymmetry is near 1, Vzz's sign and axis say little.", "The remaining notes are on the crystal's structure and ground state.", "In its magnetic order, a distortion shifts atoms by up to 0.02 Å, which is averaged out in the structure that is given."]}, "run_times": {"this_property": ["Our DFT code, r²SCAN single point with electric field gradients (18 atoms, 240 k-points, spin-polarised): 2.0 min on 16 vCPUs (Intel Xeon).", "Our DFT code, r²SCAN single point (18 atoms, 240 k-points, spin-polarised): 58 s on 16 vCPUs (AMD EPYC).", "Together these used 48 vCPU-minutes."]}}